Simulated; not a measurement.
{"formula": "Mn2OF3", "space_group": "Cmcm", "property": "relaxed structure and formation energy", "method": {"name": "r²SCAN+U (U = 1.7 eV on Mn)", "program": "dft", "known_error": "On oxides and halides with a U in our tests, it missed measured formation enthalpies by 0.03 eV per atom and volumes by 1% on average. Its competing phases and elements may have used any of our builds. Put on one zero, their energies agreed within 0.13 meV per atom in nine of ten, but about one magnetic run in fifty ended in another state."}, "notes": ["A learned potential took the relaxation's first steps, and DFT finished it. No distortion of lower symmetry was looked for, except any that an order of spins or orbitals brings, so the crystal may be unstable against one.", "The hull is built from a list of measured and predicted phases of these elements, in the same method. Most of those were relaxed by a learned potential and then loosely by DFT, which in a few left the potential's cell as it was.", "The energies of the metals with a U, and of O₂, F₂ and Cl₂, each have a shift that is fitted to measured formation enthalpies.", "In our tests on fluorides of Cr and Co, the method favoured the metal's higher valence by about 0.2 eV per metal atom, which bears on the energy above the hull.", "A label such as Mn1 counts that element's sites, in the structure's order.", "The formation energy is relative to Mn's fitted energy, O₂'s fitted energy and F₂'s fitted energy.", "The relaxed crystal is itself among the listed phases, one from the Materials Project.", "In our tests on five chlorides and bromides, the gap in r²SCAN with a U was up to 1.5 eV too narrow. We have tested no fluoride, whose gap may be several eV too narrow.", "r²SCAN+U can choose the wrong magnetic order, or give one to a crystal that really has none."], "caution": "Some of these results are doubtful; see the notes after them.", "values": {"formation_energy_eV_per_atom": -2.641, "energy_above_hull_meV_per_atom": 33, "band_gap_eV": 0.48, "gap_is_direct": false, "least_direct_gap_eV": 0.7, "density_g_per_cm3": 4.24, "volume_Å3_per_atom": 11.93, "magnetic_order": "ferromagnetic", "kind_of_order_is_decided_in_this_method": true, "net_moment_μB_per_formula_unit": 9.0, "dimensions_of_bonding": 3, "is_polar": false, "nearest_neighbours_Å": {"Mn–O": 1.91, "Mn–F": 2.02}, "neighbours": {"Mn1": "2 O at 1.91 Å and 4 F (2 at 2.02 and 2 at 2.15 Å) [MnO₂F₄ octahedron, angles 78 to 102°]", "Mn2": "1 O at 1.99 Å and 5 F (1 at 2.11 and 4 at 2.12 Å) [MnOF₅ octahedron, angles 83 to 97°]", "O": "3 Mn (2 at 1.91 and 1 at 1.99 Å)", "F1": "3 Mn (1 at 2.11 and 2 at 2.15 Å)", "F2": "3 Mn (1 at 2.02 and 2 at 2.12 Å)"}, "shortest_distances_of_other_pairs_Å": {"Mn–Mn": 3.12}, "lowest_mixture_of_other_formulas": [{"formula": "MnF2", "space_group": "P4_2/mnm", "share_of_atoms": 0.75, "formation_energy_eV_per_atom": -2.953, "structure_is_from": "the Materials Project"}, {"formula": "MnO2", "space_group": "P4_2/mnm", "share_of_atoms": 0.25, "formation_energy_eV_per_atom": -1.836, "structure_is_from": "the Materials Project"}], "energy_above_that_mixture_meV_per_atom": 33}, "structure": {"cell": {"a": 6.884, "b": 6.665, "c": 6.243}, "sites": [["Mn", "4a", 0, 0, 0], ["Mn", "4c", 0, 0.4626, 0.25], ["O", "4c", 0, 0.164, 0.25], ["F", "4c", 0, 0.7792, 0.25], ["F", "8e", 0.2937, 0, 0]], "relaxed_in": "r²SCAN+U (U = 1.7 eV on Mn)", "before_relaxation": {"source": "a calculated one from the Alexandria database", "space_group": "Cmcm", "cell": {"a": 6.996, "b": 6.753, "c": 6.337}, "sites": [["Mn", "4a", 0, 0, 0], ["Mn", "4c", 0, 0.4644, 0.25], ["O", "4c", 0, 0.1658, 0.25], ["F", "4c", 0, 0.7823, 0.25], ["F", "8e", 0.2962, 0, 0]]}}, "notes_on_the_results": {"notes": ["Through its 2 O and 4 F, Mn1 shares edges with 2 Mn, and corners with 8 Mn (Mn–O/F–Mn 125 to 133°). Through its 1 O and 5 F, Mn2 shares edges with 2 Mn, and corners with 8 Mn (Mn–O/F–Mn 125 to 133°).", "Another structure of this formula, one from the Materials Project in space group Imma, lies 2 meV per atom below the crystal, which counts as a tie, and has nearly the same volume.", "Occupations of the d shells' natural orbitals, out of 1 for each spin, with U = 1.7 eV on Mn: Mn1, majority 1.00, 0.99 × 3, 0.56 and minority 0.19, 0.09, 0.08, 0.05, 0.03; Mn2, majority 1.00 × 2, 0.99 × 2, 0.93 and minority 0.10, 0.07, 0.04, 0.03, 0.02.", "The electrons with a U may settle in several states, and this is the lowest that a search found in this cell.", "The band gap is indirect, from a point near k = (0, 0.38, 0.14) to the zone-boundary point k = (1, 0, 0). Both edges of the gap belong to the majority spin. The least direct gap within one spin lies at the zone-boundary point k = (1, 0, 0). Here k is in the reciprocal axes of the conventional cell."]}, "run_times": {"relaxation_and_ground_state": ["The learned potential PET-OMat, first guess at the structure, which DFT may not use (12 atoms): 13 s on 4 vCPUs (Intel Xeon).", "r²SCAN+U single point, 12 runs (spin-polarised): from 7 s (12 atoms, 32 k-points, light settings) to 29 s (12 atoms, 256 k-points) on 4 vCPUs (Intel Xeon), summing to 3.8 min.", "r²SCAN+U single point, 7 runs (spin-polarised): from 7 s to 20 s (both of those: 24 atoms, 48 k-points, light settings) on 16 vCPUs (Intel Xeon), summing to 97 s.", "r²SCAN+U search for the lowest filling of the orbitals, 2 runs (12 atoms, 3×3×3 k-mesh, spin-polarised, light settings): 16 to 17 s each on 4 vCPUs (Intel Xeon).", "r²SCAN+U relaxation, 4 runs (spin-polarised): from 12 s (12 atoms, 144 k-points, 6 steps) to 28 s (24 atoms, 72 k-points, 7 steps) on 16 vCPUs (Intel Xeon), summing to 90 s.", "r²SCAN+U single point with band energies, 2 runs (12 atoms, 256 k-points, spin-polarised): 10 s (bands at 15 k-points) and 13 s (bands at 145 k-points) on 16 vCPUs (Intel Xeon).", "Together these used 74 vCPU-minutes."]}}